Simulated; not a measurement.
{"formula": "Sr3Ru(CN)3", "space_group": "P6_3/m", "property": "Mössbauer parameters", "of": {"nucleus": "99Ru"}, "method": {"name": "r²SCAN", "program": "dft", "known_error": "In our tests its isomer shifts missed 11 measured ones by 0.06 mm/s on average, of a range of 1.9."}, "notes": ["The parameters are for atoms at rest. Velocities are for the γ ray of 89.4 keV. The coupling is eQVzz, for the excited level's tabulated quadrupole moment Q of +231 mb (Stone, IAEA, INDC(NDS)-0833, 2021).", "The hyperfine field rests on the calculated magnetic order, leaves out its orbital and dipolar parts, which can be as large, and isn't given as a value. In our tests on two oxides, with parallel spins, it was 0.9 and 2.9 times the measured one.", "The isomer shift is against Ru metal, from the density at the nucleus by a straight line that is fitted to the measured shifts of 11 sites. Four of those are complex ions, which we calculated in salts of our own choice. We haven't compared this nucleus's calculated couplings with measured ones.", "The gradients are those of the magnetic state, whose order, uneven filling of the orbitals or slight distortion can give a site a gradient or an asymmetry that the structure's symmetry forbids.", "The remaining notes are on the crystal's structure and ground state.", "Without a U, r²SCAN can turn an insulating salt or complex with moments into a metal.", "r²SCAN can give a metal moments that are too large, or that the real one lacks, and can choose the wrong order."], "caution": "The crystal's structure or ground state is in some doubt; see the notes after the results.", "values": {"sites": {"Ru": {"isomer_shift_mm_per_s": -0.07, "quadrupole_coupling_mm_per_s": 1.87, "Vzz_1e21_V_per_m2": 24.1, "asymmetry": 0, "Vzz_axis": "along c", "contact_hyperfine_field_T": null}}}, "structure": {"cell": {"a": 8.905, "c": 5.43}, "sites": [["Sr", "6h", 0.3666, 0.0682, 0.25], ["Ru", "2c", "1/3", "2/3", 0.25], ["C", "6h", 0.1415, 0.7038, 0.25], ["N", "6h", 0.0266, 0.7426, 0.25]], "relaxed_in": "r²SCAN", "starting_structure": "a guess, made by putting other elements into another crystal's structure, and relaxing or resizing it with learned potentials"}, "ground_state": {"method": "r²SCAN", "program": "dft", "energy_above_hull_meV_per_atom": 0, "magnetic_order": "ferromagnetic", "kind_of_order_is_decided_in_this_method": false}, "notes_on_the_results": {"notes": ["At Ru the calculation gives a contact hyperfine field of +0.6 T, counted as positive along the crystal's net spin moment.", "By Löwdin's projections, Ru's d orbitals hold 7.22 electrons, and dxy + dx²−y² − (dxz + dyz)/2 − dz² is −0.42, with z along the axis of Vzz. These counts move charge from anions to cations, so they compare only between sites with like neighbours, and to about 0.03 electron. A positive imbalance makes Vzz more positive, but uneven p orbitals, which aren't counted, often outweigh it.", "The remaining notes are on the crystal's structure and ground state.", "The magnetic order is undecided, since a rougher run with opposed spins, which are slight within the atomic spheres, ended near or below parallel spins and wasn't followed up."]}, "run_times": {"this_property": ["r²SCAN single point with electric field gradients, 2 runs (20 atoms, spin-polarised): 39 s (324 k-points) and 51 s (588 k-points) on 16 vCPUs (AMD EPYC).", "r²SCAN single point (20 atoms, 324 k-points, spin-polarised): 56 s on 16 vCPUs (AMD EPYC).", "Together these used 39 vCPU-minutes."]}}